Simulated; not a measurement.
{"formula": "BaSr2AlO4F", "space_group": "I4/mcm", "property": "point defect", "of": {"defect": "Ni on Al's site"}, "method": {"name": "DD-RSH-CAM supercell at one k-point, with the atoms held where r²SCAN left them after a search in PBEsol, and corrected for its size", "program": "VASP 6.6.1, with our DFT code for the band gap and the permittivities, and pydefect 0.10.1 for the correction", "known_error": "Only four levels of V to Ni in semiconductors were checked, which were 0.5 eV from measured ones on average and up to 1.2."}, "notes": ["Charges from +1 to −3 were calculated, in a supercell of 72 atoms whose images lie 9.8 Å apart. There, at one mean-value k-point, away from Γ, VASP relaxed 22 defect structures with PBEsol, and then, with r²SCAN, the best at each charge that the defect held. A relaxation stops, often at its first step in the second functional, once it is predicted to gain under 4 meV more in the first or 8 meV in the second, and that gain is counted. One that runs out of steps may have up to 50 meV left. The size correction (after Kumagai and Oba) uses a static permittivity of 12.2 to 13.9 by axis.", "Where Ni has a partly filled d or f shell, its levels are less sure, since its structures and spins are r²SCAN's, and a hybrid too can misplace such a shell.", "Only the nearest neighbours are listed, so longer bonds may be left out.", "In our tests on nine oxides of Zn, Cd or main-group metals, DD-RSH-CAM's gap was always wider than the measured one, by 0.7 eV on average. So this gap may be too wide, and levels may lie nearer one edge or both than is given.", "The remaining notes are on the crystal's structure and ground state.", "The gap in r²SCAN is typically 20 to 30% too narrow, by our tests."], "caution": "Some of these results are doubtful; see the notes after them.", "structure": {"cell": {"a": 6.901, "c": 11.206}, "sites": [["Ba", "4a", 0, 0, 0.25], ["Sr", "8h", 0.1688, 0.6688, 0], ["Al", "4b", 0, 0.5, 0.25], ["O", "16l", 0.1385, 0.6385, 0.3535], ["F", "4c", 0, 0, 0]], "relaxed_in": "r²SCAN", "starting_structure": "a calculated one from the Materials Cloud three-dimensional crystals database, as copied in the data set Massive Atomic Diversity"}, "values": {"host_band_gap_eV": 7.86, "stable_charges": [1, 0, -1, -2], "transition_levels": [{"charges": "+1/0", "above_valence_band_eV": 0.87, "below_conduction_band_eV": 7.0}, {"charges": "0/-1", "above_valence_band_eV": 3.23, "below_conduction_band_eV": 4.63}, {"charges": "-1/-2", "above_valence_band_eV": 7.2, "below_conduction_band_eV": 0.66}]}, "ground_state": {"method": "r²SCAN", "program": "our DFT code", "energy_above_hull_meV_per_atom": 0, "magnetic_order": "none"}, "notes_on_the_results": {"notes": ["VASP then ran DD-RSH-CAM on five of the defect's structures and on the perfect cell, with the atoms held. Those are the states that were stable in r²SCAN or might become so, and the hybrid hasn't tested any other charge. The valence-band top is the perfect cell's highest level, moved by r²SCAN's step from its k-point to the true top, and the gap of 7.9 eV is DD-RSH-CAM's by our DFT code. DD-RSH-CAM's share of exact exchange falls from 100% at short range to 30% at long range, which is the inverse of the crystal's electronic permittivity, and is half way between at 0.3 Å.", "As the Fermi level rises through the gap, the defect's charge goes from +1 to 0, then −1, then −2. (+1/0) lies 0.87 eV above the valence-band top and 7.00 eV below the conduction-band bottom. (0/−1) lies 3.23 eV above the valence-band top and 4.63 eV below the conduction-band bottom. (−1/−2) lies 7.20 eV above the valence-band top and 0.66 eV below the conduction-band bottom.", "Counting from the valence-band top, the study from r²SCAN's energies, in HSE06's gap of 6.1 eV, has (+1/0) at 0.88 eV; (0/−1) at 2.70 eV; (−1/−2) at 4.52 eV; (−2/−3) at 5.54 eV. That puts (+1/0) 5.24 eV, (0/−1) 3.42 eV, (−1/−2) 1.59 eV and (−2/−3) 0.57 eV below HSE06's conduction-band bottom.", "At a charge of −1, with two unpaired electrons and 90% of the atoms' spin on one Ni, it has 4 O at 1.93 Å, where Al had 4 O at 1.78 Å. At a charge of −2, with one unpaired electron and 93% of the atoms' spin on one Ni, it has 4 O at 2.01 Å, where Al had 4 O at 1.78 Å. At a charge of 0, with three unpaired electrons and 76% of the atoms' spin on one Ni, it has 4 O at 1.85 Å, where Al had 4 O at 1.78 Å. At a charge of +1, with two unpaired electrons and 63% of the atoms' spin on one Ni, it has 4 O at 1.79 Å, where Al had 4 O at 1.78 Å.", "At a charge of +1, DD-RSH-CAM leaves a force of 2.7 eV/Å, net of any in the perfect cell, on an atom, so that state might gain up to some tenths of an eV by relaxing."]}, "run_times": {"this_property": ["Our DFT code, r²SCAN DFPT permittivity and Born charges with their ground state (18 atoms, 32 k-points, further k-points of its own for the field's response): 10 s on 16 vCPUs (AMD EPYC).", "Our DFT code, RPA@r²SCAN dielectric matrix at one q-point with its ground state (18 atoms, 4 k-points, 1,113 empty bands, 150 eV screening cutoff): 29 s on 16 vCPUs (AMD EPYC).", "Our DFT code, DD-RSH-CAM single point (18 atoms, 3×3×3 k-mesh): 29 s on 16 vCPUs (AMD EPYC).", "Our DFT code, DD-RSH-CAM's screened stand-in single point with band energies (18 atoms, 3×3×3 k-mesh, bands at 2 k-points): 48 s on 16 vCPUs (AMD EPYC).", "Our DFT code, r²SCAN single point (18 atoms, 32 k-points): 8 s on 4 vCPUs (AMD EPYC).", "Our DFT code, HSE06 single point with band energies (18 atoms, 3×3×3 k-mesh, bands at 2 k-points): 40 s on 16 vCPUs (AMD EPYC).", "Our DFT code, r²SCAN single point with band energies (18 atoms, 75 k-points, bands at 4 k-points): 9 s on 4 vCPUs (AMD EPYC).", "Our DFT code, r²SCAN DFPT Γ-point phonons, permittivity and Born charges with their ground state (18 atoms, 32 k-points, further k-points of its own for the field's response): 32 s on 16 vCPUs (AMD EPYC).", "pydefect, finite-size charge corrections, 27 runs: 2 to 3 s each on 4 vCPUs, summing to 73 s.", "Its runs, timed or not, include those on the perfect crystal, and the semilocal search for the defect's structures."]}}